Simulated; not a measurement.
{"formula": "VO2", "space_group": "Pnma", "property": "refractive index and optical absorption", "method": {"name": "r²SCAN+U by independent particles, moved to HSE06's gap, without excitons, local fields, phonons or spin–orbit coupling", "program": "dft", "known_error": "We have no test on magnets, and in our tests on 54 other crystals with direct gaps over 1.2 eV, it missed the refractive index measured below the gap by 3% on average."}, "notes": ["HSE06 can hold up moments and open a false gap in a compound that is really a metal, as many with one d electron or a mixed valence are.", "The onsets share the error of HSE06's gap. In our tests on seven magnetic oxides of Ti or V, HSE06's gap was 0.9 to 2.2 eV wider than the measured one.", "The remaining notes are on the crystal's structure and ground state.", "A real form can lie above another if it is made at high pressure or temperature. DFT can also misrank two forms, as r²SCAN puts rutile above anatase, and hcp Co above bcc.", "r²SCAN+U can choose the wrong magnetic order, or give one to a crystal that really has none.", "A U can give moments to a compound with one d electron that really has none, as it does the metal SrVO₃, and VO₂, whose ions really pair."], "caution": "Some of these results are doubtful; see the notes after them.", "values": {"refractive_index_at_long_wavelengths": 2.42, "electronic_permittivity": 5.84, "refractive_index_at_589_nm": 2.58, "refractive_index_at_589_nm_by_polarisation": {"along a": 2.85, "along b": 2.55, "along c": 2.32}, "birefringence_at_long_wavelengths": 0.43, "birefringence_at_589_nm": 0.528, "abbe_number": null, "onset_of_direct_absorption_at_1_per_μm_eV": 2.71, "onset_above_band_gap_eV": 0.32, "onset_of_direct_absorption_at_10_per_μm_eV": 2.79, "direct_absorption_at_589_nm_per_μm": 0, "efficiency_of_an_ideal_solar_cell_0.5_μm_thick_by_direct_absorption_percent": 7.9}, "measured": ["Measured on VO2 (P21/c): electronic permittivity 12 (295 K, infrared micro-transmission).", "Measured on VO2 (P21/c): electronic permittivity 9.7.", "Measured on VO2 (P21/c): refractive index 2.76 (at 3400 nm).", "Measured on VO2 (P21/c): refractive index 2.59.", "Measured on VO2 (P21/c): refractive index 2.51 (at 630 nm)."], "structure": {"cell": {"a": 9.178, "b": 3.014, "c": 4.659}, "sites": [["V", "4c", 0.1357, 0.25, 0.0287], ["O", "4c", 0.2747, 0.25, 0.714], ["O", "4c", 0.4623, 0.25, 0.3032]], "relaxed_in": "r²SCAN+U (U = 1 eV on V)", "starting_structure": "a calculated one from the Alexandria database"}, "ground_state": {"method": "r²SCAN+U", "program": "dft", "energy_above_hull_meV_per_atom": 55, "magnetic_order": "ferromagnetic"}, "notes_on_the_results": {"notes": ["Every transition is moved up by 1.50 eV, which makes the least direct gap 2.62 eV, as in HSE06. The band gap in HSE06 is 2.38 eV, and without phonons nothing is absorbed between the two.", "The transition across r²SCAN+U's least direct gap, at Γ, is forbidden or nearly so: its Kane energy 2|p|²/m is under 0.01 eV. The first transition at that point whose mean Kane energy is 1 eV or more lies 1.42 eV higher.", "The polarisations' onsets lie close together: their spread, from where one reaches 1 per μm to where all do, is 0.06 eV.", "Up to 10 eV, the mean ε₂, smoothed, has peaks of 2.4 at 3.3 eV, 10 at 5.7 eV and 7.6 at 8.7 eV.", "The mean index rises by 0.2129 from 656 to 486 nm, for an Abbe number of 7.4, which doesn't count, since the crystal absorbs at or near those wavelengths.", "Sunlight (AM1.5G) offers 7.7 mA/cm² above the band gap of 2.38 eV, of which a film 500 nm thick on a mirror, with no reflection at its front, absorbs 4.2 by direct transitions. With only the radiative loss of a perfect absorber with that gap, a film's efficiency would be 7.9%. That is as uncertain as the absorption near the edge.", "The shift exceeds the gap that it corrects, so the strength of the absorption near the edge is uncertain. Where that absorption is strong, the index is uncertain too, even at long wavelengths. In a magnet one shift for all transitions is crude, and those within an ion's own shell, which colour many such crystals, are missing.", "The remaining notes are on the crystal's structure and ground state.", "The crystal lies 55 meV per atom above another structure of this formula, one from our own calculations in space group P2_1/c.", "Another structure of this formula, a measured one (COD 3000344) in space group P2_1/c, lies 46 meV per atom below the crystal."]}, "run_times": {"this_property": ["HSE06 single point with band energies (12 atoms, 64 k-points, bands at 3 k-points, spin-polarised): 48 s on 16 vCPUs (AMD EPYC).", "r²SCAN+U single point with independent-particle optics, 2 runs (12 atoms, 288 k-points, spin-polarised): 1.7 min (1 k-point for the optics, 36 empty bands) and 15 min (51 empty bands) on 4 vCPUs (AMD EPYC).", "Together these used 82 vCPU-minutes."]}}